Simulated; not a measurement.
{"formula": "Y2RhB6", "space_group": "Pbam", "property": "Bader charges", "method": {"name": "r²SCAN, with Bader's analysis of the density", "program": "our DFT code", "known_error": "In our tests on over 100 crystals, our DFT code's and VASP's mean charges of an element differed by 0.01 e in the median, and by about 0.3 e at most, in perchlorates, where our DFT code's match a calculation with all the electrons."}, "notes": ["Sites are numbered by element in the order of the structure's list, and are given only where an element's atoms differ by 0.05 e or more.", "A Bader charge is not an oxidation state: in a salt it's usually smaller, and in an alloy it also counts how the atoms share the space.", "Our own script averages the atoms' charges, and gives any maximum of the density on a bond between two like atoms of a non-metal or metalloid to those atoms.", "Electrons between the atoms, as in an electride, count as an atom's unless the density has a maximum there."], "structure": {"cell": {"a": 9.192, "b": 11.514, "c": 3.66}, "sites": [["Y", "4g", 0.0551, 0.1258, 0], ["Y", "4g", 0.176, 0.4132, 0], ["Rh", "4g", 0.1397, 0.6788, 0], ["B", "4h", 0.0162, 0.2873, 0.5], ["B", "4h", 0.053, 0.5669, 0.5], ["B", "4h", 0.115, 0.9686, 0.5], ["B", "4h", 0.1344, 0.8149, 0.5], ["B", "4h", 0.2062, 0.2344, 0.5], ["B", "4h", 0.2482, 0.5799, 0.5]], "relaxed_in": "r²SCAN", "starting_structure": "a calculated one from the Open Quantum Materials Database"}, "values": {"mean_charges_e": {"Y": 1.73, "Rh": -0.21, "B": -0.54}, "charges_of_unlike_sites_e": {"Y1": 1.67, "Y2": 1.79, "B1": -0.49, "B2": -0.43, "B3": -0.87, "B4": -0.47, "B5": -0.49, "B6": -0.49}, "mean_basin_volumes_Å3": {"Y": 12.6, "Rh": 15.2, "B": 9.4}}, "ground_state": {"method": "r²SCAN", "program": "our DFT code", "energy_above_hull_meV_per_atom": 29, "magnetic_order": "none"}, "run_times": {"this_property": ["Our DFT code, r²SCAN single point with Bader charges (36 atoms, 240 k-points): 41 s on 16 vCPUs (Intel Xeon)."]}}